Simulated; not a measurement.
{"formula": "V2OF7", "space_group": "Cm", "property": "a calculation that gave no result", "of": {"calculation": "magnetocrystalline anisotropy", "settings": {"functional": "r2SCAN", "self-consistent": false}}, "method": {"name": "magnetocrystalline anisotropy, for the crystal as relaxed in r²SCAN+U+rVV10 (U = 1 eV on V)", "program": "dft"}, "notes": ["The remaining notes are on the crystal's structure and ground state.", "In our tests on five chlorides and bromides, the gap in r²SCAN with a U was up to 1.5 eV too narrow. We have tested no fluoride, whose gap may be several eV too narrow.", "r²SCAN+U+rVV10 can choose the wrong magnetic order, or give one to a crystal that really has none.", "A U can give moments to a compound with one d electron that really has none, as it does the metal SrVO₃, and VO₂, whose ions really pair."], "caution": "The crystal's structure or ground state is in some doubt; see the notes after the results.", "structure": {"cell": {"a": 9.655, "b": 5.97, "c": 7.043, "beta": 135.95}, "sites": [["V", "2a", 0, 0, 0], ["V", "2a", 0.4899, 0, 0.4604], ["O", "2a", 0.1154, 0, 0.3063], ["F", "2a", 0.2363, 0, 0.076], ["F", "2a", 0.6308, 0, 0.391], ["F", "2a", 0.7359, 0, 0.8452], ["F", "4b", 0.4425, 0.269, 0.4855], ["F", "4b", 0.4557, 0.2282, 0.8817]], "relaxed_in": "r²SCAN+U+rVV10 (U = 1 eV on V)", "starting_structure": "a calculated one from the Alexandria database"}, "ground_state": {"method": "r²SCAN+U+rVV10", "program": "dft", "energy_above_hull_meV_per_atom": 66, "magnetic_order": "ferromagnetic", "kind_of_order_is_decided_in_this_method": false}, "notes_on_the_results": {"notes": ["The anisotropy is not settled, since second variation couldn't be solved, and self-consistent runs alone aren't made for an order of so low a symmetry. The finest k-mesh has 64 points, with a smearing of 0.05 eV.", "The remaining notes are on the crystal's structure and ground state.", "The crystal's relaxation moved far from the starting structure.", "Another structure of this formula, one from the Materials Project in space group Pc, lies 47 meV per atom below the crystal.", "The magnetic order is undecided, since the lowest states are too close to rank with confidence.", "The gap depends on the order: in r²SCAN+U+rVV10 and on the same k-points, another state, with opposed spins and no net moment, has a gap that is 0.11 eV wider."]}, "run_times": {"this_calculation": ["r²SCAN single point with force-theorem magnetic anisotropy, stopped by an error (10 atoms, 4×4×4 k-mesh, spin-polarised): 23 s on 16 vCPUs (AMD EPYC).", "r²SCAN single point (10 atoms, 4×4×4 k-mesh, spin-polarised): 22 s on 4 vCPUs (AMD EPYC).", "pymatgen, Ewald sums of magnetic dipoles: 1 s on 4 vCPUs (AMD EPYC).", "Together these used 7.7 vCPU-minutes."]}}